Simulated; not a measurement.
{"formula": "Sc4Ga5Si2", "space_group": "P2/m", "property": "relaxed structure and formation energy", "method": {"name": "r²SCAN", "program": "dft", "known_error": "On alloys and other crystals with few anions or none in our tests, it missed measured formation enthalpies by 0.05 eV per atom and volumes by 1.5% on average. Its competing phases and elements may have used any of our builds. Put on one zero, their energies agreed within 0.13 meV per atom in nine of ten, but about one magnetic run in fifty ended in another state."}, "notes": ["A learned potential took the relaxation's first steps, and DFT finished it. No distortion of lower symmetry was looked for, except any that an order of spins or orbitals brings, so the crystal may be unstable against one.", "The hull is built from a list of measured and predicted phases of these elements, in the same method. Most of those were relaxed by a learned potential and then loosely by DFT, which in a few left the potential's cell as it was.", "In our tests the cohesive energies of 22 transition metals missed by 0.4 eV per atom on average, and a compound carries its elements' errors in proportion.", "The states at the Fermi level are averaged over about 0.1 eV.", "A label such as Sc1 counts that element's sites, in the structure's order.", "The formation energy is relative to hcp Sc (ferromagnetic in r²SCAN, unlike the real metal; the moments lower that metal by about 40 meV per Sc atom), α-Ga and diamond Si.", "Our list of phases has no other structure of this formula, so none was compared."], "values": {"formation_energy_eV_per_atom": -0.603, "energy_above_hull_meV_per_atom": 70, "cohesive_energy_eV_per_atom": 4.21, "band_gap_eV": 0.0, "states_at_fermi_level_per_eV_per_atom": 0.45, "unenhanced_sommerfeld_coefficient_mJ_per_K2_per_mol_of_atoms": 1.06, "density_g_per_cm3": 4.85, "volume_Å3_per_atom": 18.21, "magnetic_order": "none", "dimensions_of_bonding": 3, "is_polar": false, "nearest_neighbours_Å": {"Si–Si": 2.29, "Ga–Si": 2.42, "Ga–Ga": 2.59, "Sc–Si": 2.77}, "neighbours": {"Sc1": "4 Si (2 at 2.85 and 2 at 2.90 Å), 6 Ga (2 at 2.89, 2 at 2.97 and 2 at 3.09 Å) and 3 Sc (1 at 3.54, 1 at 3.57 and 1 at 3.58 Å)", "Sc2": "2 Si at 2.77 Å, 8 Ga (4 at 2.88, 2 at 3.00 and 2 at 3.05 Å) and 3 Sc (1 at 3.57, 1 at 3.58 and 1 at 3.62 Å)", "Ga1": "4 Ga (2 at 2.62 and 2 at 2.64 Å) and 4 Sc at 2.88 Å", "Ga2": "1 Si at 2.46 Å, 3 Ga (1 at 2.60, 1 at 2.62 and 1 at 3.11 Å) and 6 Sc (2 at 2.89, 2 at 3.00 and 2 at 3.09 Å)", "Ga3": "1 Si at 2.42 Å, 3 Ga (1 at 2.59, 1 at 2.64 and 1 at 3.11 Å) and 6 Sc (2 at 2.88, 2 at 2.97 and 2 at 3.05 Å)", "Si": "1 Si at 2.29 Å, 2 Ga at 2.42 and 2.46 Å and 6 Sc (2 at 2.77, 2 at 2.85 and 2 at 2.90 Å)"}, "lowest_mixture_of_other_formulas": [{"formula": "ScGa3", "space_group": "Pm-3m", "share_of_atoms": 0.364, "formation_energy_eV_per_atom": -0.513, "structure_is_from": "the Materials Project"}, {"formula": "ScSi", "space_group": "Cmcm", "share_of_atoms": 0.364, "formation_energy_eV_per_atom": -0.87, "structure_is_from": "the Materials Project"}, {"formula": "ScGa2", "space_group": "Imma", "share_of_atoms": 0.273, "formation_energy_eV_per_atom": -0.624, "structure_is_from": "the Materials Project"}], "energy_above_that_mixture_meV_per_atom": 70}, "structure": {"cell": {"a": 6.627, "b": 3.909, "c": 7.74, "beta": 92.57}, "sites": [["Sc", "2m", 0.2617, 0, 0.5948], ["Sc", "2m", 0.2844, 0, 0.1353], ["Ga", "1b", 0, 0.5, 0], ["Ga", "2n", 0.0456, 0.5, 0.3384], ["Ga", "2n", 0.3637, 0.5, 0.8744], ["Si", "2n", 0.4163, 0.5, 0.3673]], "relaxed_in": "r²SCAN", "before_relaxation": {"source": "a calculated one from the Alexandria database", "space_group": "P2/m", "cell": {"a": 6.847, "b": 3.783, "c": 7.851, "beta": 91.57}, "sites": [["Sc", "2m", 0.2655, 0, 0.5982], ["Sc", "2m", 0.2853, 0, 0.1383], ["Ga", "1b", 0, 0.5, 0], ["Ga", "2n", 0.0493, 0.5, 0.3408], ["Ga", "2n", 0.3671, 0.5, 0.875], ["Si", "2n", 0.4156, 0.5, 0.3699]]}}, "notes_on_the_results": {"notes": ["No lower state came from starting with parallel or opposed spins."]}, "run_times": {"relaxation_and_ground_state": ["The learned potential PET-MAD, first guess at the structure, which DFT may not use (11 atoms): 9 s on 4 vCPUs (AMD EPYC).", "r²SCAN single point, 4 runs (11 atoms): from 9 s (54 k-points, spin-polarised) to 12 s (180 k-points, light settings) on 4 vCPUs (AMD EPYC), summing to 43 s.", "r²SCAN single point, 9 runs: from 7 s (11 atoms, 168 k-points, spin-polarised, light settings) to 15 s (22 atoms, 96 k-points, spin-polarised, light settings) on 16 vCPUs (AMD EPYC), summing to 92 s.", "r²SCAN relaxation, 2 runs (11 atoms): 11 s (192 k-points, 6 steps) and 16 s (420 k-points, 4 steps) on 16 vCPUs (AMD EPYC).", "r²SCAN single point with band energies (11 atoms, 224 k-points, bands at 304 k-points): 16 s on 16 vCPUs (AMD EPYC).", "Together these used 39 vCPU-minutes."]}}